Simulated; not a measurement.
{"formula": "Sc8MgIr2", "space_group": "C2/m", "property": "magnetic moments under pressure", "method": {"name": "r²SCAN, from cells of slightly less and more volume with the shape and atoms relaxed, at 0 K", "program": "dft", "known_error": "In our tests of r²SCAN on three strongly magnetic metals, the net moment's fall with pressure was within 12% of the measured one in two of them, but three times too small in YFe₂, and in 29 crystals whose d ln m/d ln V was 1 or more, another meta-GGA found no magnetic order in half, and typically differed by a factor of two in the rest."}, "notes": ["The values leave out spin–orbit coupling."], "caution": "The crystal's structure or ground state is in some doubt; see the notes after the results.", "structure": {"cell": {"a": 16.592, "b": 4.579, "c": 6.811, "beta": 109.77}, "sites": [["Sc", "4i", 0.0992, 0, 0.4846], ["Sc", "4i", 0.1775, 0, 0.9547], ["Sc", "4i", 0.3019, 0, 0.6903], ["Sc", "4i", 0.4617, 0, 0.2448], ["Mg", "2a", 0, 0, 0], ["Ir", "4i", 0.3111, 0, 0.3061]], "relaxed_in": "r²SCAN", "starting_structure": "a calculated one from the Alexandria database"}, "values": {"log_moment_slope_with_log_volume": 1.51, "hydrostatic_bulk_modulus_GPa": 63.2}, "ground_state": {"method": "r²SCAN", "program": "dft", "energy_above_hull_meV_per_atom": 76, "magnetic_order": "antiferromagnetic"}, "notes_on_the_results": {"notes": ["With 2% less and more volume (steps of 0.02 in ln V), and the shape and atoms relaxed, in the same magnetic order, the pressure changes by +1.32 and −1.21 GPa, which is a bulk modulus of 63.2 GPa. Each 1% of volume changes a by 0.43%, b by 0.15% and c by 0.45%, and the angles too.", "The integral of the spin density's size, which is 0.20 μB per atom, changes by −3.01% when squeezed and by +3.03% when stretched, so d ln m/d ln V is 1.51.", "The remaining notes are on the crystal's structure and ground state.", "DFT often gives a metal weak moments that the real one lacks, so this one's may not be real."]}, "run_times": {"this_property": ["r²SCAN relaxation in a fixed cell, 7 runs (22 atoms, 225 k-points, spin-polarised): from 3.4 min (2 steps) to 7.0 min (5 steps) on 16 vCPUs (Intel Xeon), summing to 38 min."]}}